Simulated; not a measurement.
{"material": "amorphous Ga₀.₆Ti₀.₄O₁.₇ on monolayer WSe₂", "family": "amorphous insulators on monolayer channels", "design": {"channel": "WSe2", "host": "Ga", "guest": "Ti", "share": 0.4, "nitrogen": 0}, "what": "one cell of amorphous Ga₀.₆Ti₀.₄O₁.₇", "formula": "Ga26Ti17O73", "method": "Quenched from the melt with the learned potential PET-MAD, which also gave the vibrations, and relaxed with its cell in r²SCAN (our DFT code). The gap with vibrations is from one snapshot, so its difference from the gap at rest is noisy. A gap is at Γ. It passes over one filled level for every 20 anions, and up to as many empty ones that are spread over fewer than ten atoms. The optical permittivity is from r²SCAN in VASP.", "check_against_measurements": {"summary": "This method failed its check, against 20 barriers for holes by photoemission on MoS₂ and WS₂ of one or more layers. A change of insulator was 1.31 eV off (root mean square), where 0.5 was allowed and predicting no change gives 1.28. The values were 1.0 eV off, and the worst, one each of TiO₂ and ZnO, 2.5 eV. Three changes of channel on silica were 0.95 eV off, against 0.57. Six conduction edges by internal photoemission were from 0.4 eV too low to 1.4 eV too high. These figures are from before hydrogen was tethered to the anions in the melt. The channel's gap, which the barrier for electrons subtracts, is unchecked, as are the density, the permittivity and the bonds.", "properties": {}}, "caveats": ["By our own rule, a cell is partly crystallised if its cations' strongest Bragg peak is over half a perfect crystal's. Glassy ones have 0.15 to 0.4 of it, and some lie between.", "The hybrid's gaps of these glasses can miss those of real films by about 2 eV either way. Silica's is 9.9 eV against a measured 8.9 (Afanas'ev and Stesmans, 2000)."], "quench_ps": 14.7, "partly_crystallised": false, "density_g_cm3": 4.148, "optical_permittivity_zz": 3.781, "gap_ev": {"r2scan": 3.443, "hse06": 4.675, "dielectric_dependent_pbe0": 5.589, "dielectric_dependent_pbe0_with_vibrations": 5.636}, "cations": {"Ga": {"anions_around": 4.385, "median_bond_angstrom": 1.873}, "Ti": {"anions_around": 5.294, "median_bond_angstrom": 1.932}}, "largest_force_left_ev_angstrom": 0.017, "structure_from_learned_potential": {"lattice_angstrom": [[11.491, 0.0, 0.0], [0.0, 11.491, 0.0], [0.0, 0.0, 11.491]], "sites_fractional": [["O", 0.2941, 0.0076, 0.1479], ["Ga", 0.4561, 0.2096, 0.8316], ["O", 0.2077, 0.2381, 0.7722], ["O", 0.5447, 0.5247, 0.4404], ["Ga", 0.2296, 0.568, 0.8316], ["O", 0.6641, 0.9467, 0.957], ["Ti", 0.1612, 0.5459, 0.5577], ["Ti", 0.8973, 0.0, 0.2088], ["Ti", 0.6605, 0.4258, 0.5184], ["O", 0.6258, 0.4481, 0.6621], ["O", 0.4941, 0.0772, 0.0728], ["Ga", 0.7087, 0.3906, 0.9656], ["O", 0.4791, 0.5589, 0.0474], ["Ti", 0.8206, 0.2307, 0.1689], ["O", 0.878, 0.5775, 0.744], ["Ti", 0.2053, 0.3331, 0.8986], ["Ga", 0.0795, 0.0358, 0.51], ["Ga", 0.2003, 0.6595, 0.2623], ["O", 0.3544, 0.61, 0.2423], ["Ti", 0.2293, 0.0408, 0.7996], ["O", 0.0895, 0.2821, 0.9857], ["O", 0.3451, 0.4553, 0.8496], ["O", 0.4376, 0.7869, 0.089], ["O", 0.2035, 0.8407, 0.5424], ["O", 0.4447, 0.7187, 0.4303], ["Ti", 0.5957, 0.7463, 0.7599], ["O", 0.5579, 0.38, 0.9049], ["O", 0.2766, 0.6775, 0.9351], ["Ti", 0.4187, 0.407, 0.0138], ["O", 0.2092, 0.2281, 0.1733], ["O", 0.1232, 0.5028, 0.2297], ["Ti", 0.5273, 0.3102, 0.2901], ["O", 0.2238, 0.6351, 0.6882], ["O", 0.8702, 0.8752, 0.1019], ["O", 0.613, 0.9092, 0.7129], ["O", 0.9577, 0.4272, 0.4079], ["O", 0.906, 0.6243, 0.2351], ["Ga", 0.9543, 0.4363, 0.7796], ["Ti", 0.0966, 0.1432, 0.067], ["O", 0.7136, 0.2505, 0.0398], ["O", 0.0473, 0.1965, 0.5034], ["Ga", 0.1811, 0.9258, 0.2407], ["Ga", 0.3287, 0.0978, 0.4186], ["O", 0.5143, 0.9024, 0.264], ["Ga", 0.9443, 0.3207, 0.5249], ["Ga", 0.8709, 0.6334, 0.5941], ["Ti", 0.5449, 0.9749, 0.8304], ["O", 0.7769, 0.3013, 0.4984], ["O", 0.2872, 0.8177, 0.3001], ["O", 0.4536, 0.3094, 0.7077], ["O", 0.2237, 0.606, 0.4189], ["Ga", 0.8082, 0.9049, 0.4707], ["O", 0.89, 0.9098, 0.3337], ["O", 0.0209, 0.6095, 0.5503], ["Ga", 0.8093, 0.8512, 0.9494], ["Ga", 0.158, 0.2377, 0.6184], ["O", 0.6948, 0.0368, 0.4608], ["O", 0.7442, 0.0558, 0.1463], ["O", 0.5951, 0.1326, 0.8651], ["O", 0.5919, 0.6933, 0.6132], ["Ga", 0.3313, 0.8348, 0.4565], ["Ga", 0.6148, 0.5653, 0.151], ["O", 0.1351, 0.3969, 0.5838], ["Ga", 0.7465, 0.1755, 0.4044], ["Ga", 0.5677, 0.952, 0.4048], ["O", 0.353, 0.2526, 0.9485], ["O", 0.6626, 0.2246, 0.2765], ["O", 0.8495, 0.4342, 0.9035], ["O", 0.2435, 0.8898, 0.7977], ["O", 0.4195, 0.1594, 0.3036], ["O", 0.154, 0.0651, 0.9436], ["Ti", 0.3815, 0.538, 0.4015], ["O", 0.7526, 0.572, 0.4951], ["Ga", 0.2366, 0.3887, 0.2045], ["Ga", 0.3603, 0.1639, 0.1488], ["O", 0.4225, 0.9722, 0.476], ["O", 0.6015, 0.4327, 0.2368], ["O", 0.6674, 0.8255, 0.4311], ["O", 0.3489, 0.4755, 0.5487], ["O", 0.8732, 0.148, 0.3066], ["Ga", 0.82, 0.6001, 0.9044], ["O", 0.2663, 0.4323, 0.0512], ["Ga", 0.4066, 0.3247, 0.5557], ["Ga", 0.9536, 0.7365, 0.1327], ["O", 0.8668, 0.9391, 0.8303], ["Ga", 0.1849, 0.7925, 0.6889], ["O", 0.4519, 0.3043, 0.1347], ["Ga", 0.4548, 0.7413, 0.2539], ["O", 0.1036, 0.7685, 0.1911], ["O", 0.7233, 0.7293, 0.8569], ["O", 0.3964, 0.0598, 0.796], ["O", 0.1079, 0.4635, 0.8389], ["Ti", 0.6494, 0.0929, 0.0279], ["O", 0.9403, 0.3188, 0.6821], ["O", 0.714, 0.5414, 0.03], ["Ti", 0.9622, 0.4824, 0.2655], ["O", 0.0326, 0.7938, 0.7306], ["O", 0.9363, 0.98, 0.558], ["O", 0.3, 0.2097, 0.5299], ["O", 0.828, 0.7904, 0.5974], ["Ti", 0.6178, 0.6736, 0.4591], ["O", 0.1875, 0.0207, 0.3885], ["O", 0.8794, 0.374, 0.1804], ["Ga", 0.4375, 0.9397, 0.1303], ["O", 0.5049, 0.617, 0.8162], ["O", 0.15, 0.06, 0.6567], ["Ga", 0.5, 0.4579, 0.7701], ["O", 0.541, 0.3096, 0.4637], ["O", 0.9345, 0.1511, 0.0881], ["O", 0.6031, 0.675, 0.2616], ["Ti", 0.4267, 0.6911, 0.9556], ["O", 0.4836, 0.8248, 0.8668], ["O", 0.9126, 0.7068, 0.9779], ["Ti", 0.9205, 0.8865, 0.6962], ["O", 0.0598, 0.011, 0.1819], ["O", 0.3525, 0.3981, 0.3217]]}, "structure_after_r2scan": {"lattice_angstrom": [[11.273, 0.096, -0.119], [0.096, 11.665, 0.028], [-0.119, 0.028, 11.555]], "sites_fractional": [["O", 0.2944, 0.0088, 0.1525], ["Ga", 0.4538, 0.2088, 0.8264], ["O", 0.2053, 0.2354, 0.7725], ["O", 0.5489, 0.5274, 0.4388], ["Ga", 0.227, 0.5665, 0.8323], ["O", 0.6628, 0.9471, 0.9577], ["Ti", 0.1658, 0.5431, 0.5582], ["Ti", 0.8965, 0.9975, 0.2072], ["Ti", 0.6632, 0.429, 0.5203], ["O", 0.6235, 0.4499, 0.6622], ["O", 0.4922, 0.0763, 0.073], ["Ga", 0.7129, 0.3908, 0.9709], ["O", 0.4757, 0.5586, 0.0471], ["Ti", 0.8205, 0.229, 0.1715], ["O", 0.8761, 0.5819, 0.7494], ["Ti", 0.2036, 0.3309, 0.8969], ["Ga", 0.076, 0.0416, 0.5084], ["Ga", 0.1956, 0.6574, 0.2635], ["O", 0.3534, 0.6121, 0.2437], ["Ti", 0.2266, 0.0392, 0.7989], ["O", 0.0876, 0.279, 0.982], ["O", 0.345, 0.4546, 0.85], ["O", 0.4351, 0.7872, 0.0882], ["O", 0.2071, 0.8376, 0.5444], ["O", 0.4469, 0.7181, 0.4297], ["Ti", 0.5904, 0.7456, 0.7612], ["O", 0.5598, 0.3833, 0.907], ["O", 0.2726, 0.6768, 0.9331], ["Ti", 0.4205, 0.4048, 0.0139], ["O", 0.2082, 0.2287, 0.1724], ["O", 0.1213, 0.5023, 0.2257], ["Ti", 0.5275, 0.3124, 0.2897], ["O", 0.2288, 0.6323, 0.6886], ["O", 0.8663, 0.8738, 0.1022], ["O", 0.6106, 0.9063, 0.7152], ["O", 0.9605, 0.4324, 0.4053], ["O", 0.8992, 0.6225, 0.2332], ["Ga", 0.951, 0.4392, 0.7794], ["Ti", 0.0965, 0.1426, 0.0646], ["O", 0.71, 0.2503, 0.0415], ["O", 0.046, 0.2003, 0.5046], ["Ga", 0.1818, 0.9274, 0.2436], ["Ga", 0.3303, 0.097, 0.4221], ["O", 0.5154, 0.9007, 0.2619], ["Ga", 0.947, 0.3291, 0.5233], ["Ga", 0.8723, 0.6364, 0.6001], ["Ti", 0.5433, 0.9715, 0.8317], ["O", 0.7789, 0.3036, 0.4921], ["O", 0.287, 0.8183, 0.3027], ["O", 0.4547, 0.3112, 0.707], ["O", 0.2218, 0.6047, 0.4182], ["Ga", 0.8128, 0.9041, 0.4676], ["O", 0.8947, 0.9081, 0.3323], ["O", 0.0226, 0.6073, 0.5557], ["Ga", 0.8085, 0.8481, 0.9488], ["Ga", 0.1624, 0.2374, 0.6177], ["O", 0.6982, 0.0367, 0.4556], ["O", 0.7436, 0.0571, 0.1468], ["O", 0.5946, 0.1305, 0.8647], ["O", 0.5936, 0.6952, 0.6144], ["Ga", 0.334, 0.8346, 0.458], ["Ga", 0.6144, 0.5661, 0.1522], ["O", 0.1381, 0.3952, 0.5842], ["Ga", 0.7516, 0.1747, 0.4049], ["Ga", 0.5701, 0.9524, 0.4009], ["O", 0.3566, 0.2566, 0.9441], ["O", 0.6661, 0.2273, 0.2766], ["O", 0.8503, 0.4352, 0.9045], ["O", 0.2441, 0.8903, 0.7961], ["O", 0.4225, 0.1595, 0.3101], ["O", 0.153, 0.0647, 0.942], ["Ti", 0.383, 0.5374, 0.3981], ["O", 0.7556, 0.5722, 0.5002], ["Ga", 0.2345, 0.3871, 0.2], ["Ga", 0.3618, 0.1605, 0.157], ["O", 0.4251, 0.97, 0.4746], ["O", 0.597, 0.434, 0.2349], ["O", 0.6701, 0.8251, 0.4314], ["O", 0.3514, 0.4759, 0.5453], ["O", 0.8781, 0.144, 0.3066], ["Ga", 0.8181, 0.5993, 0.9087], ["O", 0.2641, 0.4298, 0.0481], ["Ga", 0.4091, 0.326, 0.5544], ["Ga", 0.9491, 0.7353, 0.1355], ["O", 0.8646, 0.9327, 0.8291], ["Ga", 0.1897, 0.789, 0.6893], ["O", 0.449, 0.2997, 0.1361], ["Ga", 0.4533, 0.7432, 0.2536], ["O", 0.0997, 0.7669, 0.1937], ["O", 0.7181, 0.7285, 0.8616], ["O", 0.3945, 0.0609, 0.7951], ["O", 0.1066, 0.4627, 0.8391], ["Ti", 0.6476, 0.0949, 0.0249], ["O", 0.9328, 0.3288, 0.6784], ["O", 0.7153, 0.5399, 0.0332], ["Ti", 0.9592, 0.4821, 0.262], ["O", 0.0358, 0.7919, 0.7326], ["O", 0.9358, 0.9815, 0.5575], ["O", 0.3048, 0.2093, 0.531], ["O", 0.8327, 0.7922, 0.5965], ["Ti", 0.6194, 0.6758, 0.4614], ["O", 0.1865, 0.0227, 0.3904], ["O", 0.8781, 0.3713, 0.1802], ["Ga", 0.4389, 0.9383, 0.1266], ["O", 0.5003, 0.618, 0.8167], ["O", 0.1518, 0.0607, 0.6538], ["Ga", 0.4993, 0.4587, 0.7714], ["O", 0.5424, 0.315, 0.4623], ["O", 0.933, 0.152, 0.0862], ["O", 0.6042, 0.6747, 0.2608], ["Ti", 0.4252, 0.6903, 0.956], ["O", 0.4804, 0.8247, 0.8673], ["O", 0.912, 0.7051, 0.9808], ["Ti", 0.923, 0.8873, 0.696], ["O", 0.0601, 0.0096, 0.178], ["O", 0.3519, 0.4, 0.3187]]}, "run_times": ["r²SCAN and HSE06 on the channel in our DFT code, 2 runs (3 to 12 atoms): 24 to 45 s each on 16 vCPUs (AMD EPYC, Intel Xeon).", "melt, quench and vibrations of the glass with PET-MAD, 6 runs (116 atoms): 2,229 to 3,043 s each on 4 vCPUs (AMD EPYC).", "r²SCAN relaxation of the glass in our DFT code, 6 runs (116 atoms): 221 to 448 s each on 16 vCPUs (AMD EPYC).", "levels of the glass in our DFT code, once with HSE06 and twice with dielectric-dependent PBE0, 6 runs (116 atoms): 527 to 951 s each on 16 vCPUs (AMD EPYC, Intel Xeon).", "melt and quench of the film with PET-MAD, 16 runs (147 atoms): 1,095 to 5,265 s each on 4 vCPUs (AMD EPYC, Intel Xeon).", "relaxation of the sheet on the film with PET-MAD and D3, 16 runs (183 atoms): 230 to 842 s each on 4 vCPUs (AMD EPYC, Intel Xeon).", "r²SCAN+rVV10 relaxation of the stack in our DFT code, 16 runs (183 atoms): 98 to 645 s each on 16 vCPUs (AMD EPYC, Intel Xeon)."]}